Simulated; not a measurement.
{"formula": "MnOAt2", "space_group": "C2/m", "property": "Bader charges", "method": {"name": "r²SCAN+U+rVV10 (U = 1.7 eV on Mn), with Bader's analysis of the density", "program": "our DFT code", "known_error": "In our tests on over 100 crystals, our DFT code's and VASP's mean charges of an element differed by 0.01 e in the median, and by about 0.3 e at most, in perchlorates, where our DFT code's match a calculation with all the electrons."}, "notes": ["A Bader charge is not an oxidation state: in a salt it's usually smaller, and in an alloy it also counts how the atoms share the space.", "Our own script averages the atoms' charges, and gives any maximum of the density on a bond between two like atoms of a non-metal or metalloid to those atoms.", "Electrons between the atoms, as in an electride, count as an atom's unless the density has a maximum there.", "The values leave out spin–orbit coupling.", "The remaining notes are on the crystal's structure and ground state.", "Nearly all the compounds of At from which the hull is built are copies of like elements' compounds, so a missing competing phase is likelier than usual.", "Spin–orbit coupling, left out unless a result names it, is strong in At. In our r²SCAN tests it raised four astatides' formation energies by 0.2 eV per At atom, lowered KAtF₄'s by as much, and narrowed the astatides' gaps by up to 0.9 eV.", "r²SCAN+U+rVV10 can choose the wrong magnetic order, or give one to a crystal that really has none."], "caution": "The crystal's structure or ground state is in some doubt; see the notes after the results.", "values": {"mean_charges_e": {"Mn": 1.52, "O": -1.16, "At": -0.18}, "mean_basin_volumes_Å3": {"Mn": 12.0, "O": 16.4, "At": 45.7}}, "structure": {"cell": {"a": 16.235, "b": 3.449, "c": 8.864, "beta": 105.4}, "sites": [["Mn", "4i", 0.036, 0, 0.2719], ["O", "4i", 0.4918, 0, 0.7473], ["At", "4i", 0.1429, 0, 0.5805], ["At", "4i", 0.1448, 0, 0.0675]], "relaxed_in": "r²SCAN+U+rVV10 (U = 1.7 eV on Mn)", "starting_structure": "a guess, made by putting other elements into another crystal's structure, with its cell estimated from like compounds, by learned potentials and a fit to DFT's volumes"}, "ground_state": {"method": "r²SCAN+U+rVV10", "program": "our DFT code", "energy_above_hull_meV_per_atom": 288, "magnetic_order": "ferromagnetic", "kind_of_order_is_decided_in_this_method": false}, "notes_on_the_results": {"notes": ["The remaining notes are on the crystal's structure and ground state.", "The magnetic order is undecided, since the lowest states are too close to rank with confidence.", "The crystal comes out as a metal with its U, which suits insulators: a U favours moments, and an order of charges or orbitals that would open a gap can be missed.", "Spin–orbit coupling takes the ground state's density of states at the Fermi level from 0.15 to 0.29 per eV per atom."]}, "run_times": {"this_property": ["Our DFT code, r²SCAN+U+rVV10 single point with Bader charges (8 atoms, 480 k-points, spin-polarised): 2.0 min on 16 vCPUs (Intel Xeon)."]}}